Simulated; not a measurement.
{"formula": "FeNi", "space_group": "P-3m1", "property": "magnetic ground state among collinear orders", "method": {"name": "r²SCAN", "program": "dft", "known_error": "On metals of V to Ni other than oxides and halides in our tests, it told rightly whether a magnet has a net moment or is an antiferromagnet in 82 of 96, made strong magnets' net moments 14% too large on average, and gave moments to 13 of 22 that have no magnetic order. Its competing phases and elements may have used any of our builds. Put on one zero, their energies agreed within 0.13 meV per atom in nine of ten, but about one magnetic run in fifty ended in another state."}, "notes": ["The moments are spins alone, and a site's is that within a sphere whose radius is about 0.4 of its atom's shortest bond.", "Moments that are too large can reverse the polarisation's sign, as they do in iron.", "r²SCAN puts the magnetic metals Cr, Fe and Co too low in energy beside many of their compounds, so one that has been made can seem unstable, most of all where that element is among its competing phases.", "In our tests r²SCAN made most magnetic metals' net moments too large, a few by over half. A weak moment can be several times too large, and even a large one may not be real."], "caution": "Some of these results are doubtful; see the notes after them.", "structure": {"cell": {"a": 2.499, "c": 8.286}, "sites": [["Fe", "2d", "1/3", "2/3", 0.1315], ["Ni", "2d", "1/3", "2/3", 0.6227]], "relaxed_in": "r²SCAN", "starting_structure": "a calculated one from the Alexandria database"}, "values": {"magnetic_order": "ferromagnetic", "kind_of_order_is_decided_in_this_method": true, "net_moment_μB_per_formula_unit": 3.44, "magnetisation_T": 1.79, "site_moments_μB": {"Fe": 2.84, "Ni": 0.77}, "spin_polarisation_at_fermi_level_percent": -66, "list_of_orders": [{"order": "parallel spins", "energy_meV_per_magnetic_atom": 0}, {"order": "spins opposed in none of the Fe–Fe pairs at 2.50 Å, none at 2.61 Å and all at 6.28 Å", "energy_meV_per_magnetic_atom": 24}, {"order": "spins opposed in none of the Fe–Fe pairs at 2.50 Å, all at 2.61 Å and none at 6.28 Å", "energy_meV_per_magnetic_atom": 82}, {"order": "spins opposed in 1/3 of the Fe–Fe pairs at 2.50 Å, 1/6 at 2.61 Å and 1/6 at 6.28 Å", "energy_meV_per_magnetic_atom": 89}]}, "measured": ["Measured on Fe0.5Ni0.5 (alloy, Fm-3m): ordered moment 2.54 μB (single crystal, for Fe, 300 K, disordered, neutron scattering).", "Measured on Fe0.5Ni0.5 (alloy, Fm-3m): ordered moment 0.78 μB (single crystal, for Ni, 300 K, disordered, neutron scattering).", "Measured on FeNi (alloy, Fm-3m): ordered moment 2.6 μB (for Fe, neutron diffuse scattering).", "Measured on Fe0.5Ni0.5 (alloy, Fm-3m): ordered moment 0.67 μB (for Ni, neutron diffraction and magnetometry).", "Measured on Fe50Ni50 (Fm-3m): saturation magnetisation 1.6 T (300 K, saturation flux density, quasi-static).", "Measured on Ni50Fe50 (fcc, Fm-3m): saturation magnetisation 1.6 T.", "Measured on FeNi (alloy, Fm-3m): saturation moment per atom 1.64 μB (magnetic induction).", "Measured on Fe0.5Ni0.5 (alloy, Fm-3m): saturation moment per atom 1.69 μB (experimental value quoted from Swartzendruber et al.)."], "ground_state": {"method": "r²SCAN", "program": "dft", "energy_above_hull_meV_per_atom": 127}, "notes_on_the_results": {"notes": ["By their coarse meshes of k-points, the list's energies can be several meV off.", "The polarisation is averaged over about 0.1 eV, and is negative since it favours the minority spin.", "The crystal lies 127 meV per atom above another structure of this formula, a measured one (COD 9010017) in space group P4/mmm.", "This is the lowest state found from 14 collinear starts. The list's distances and energies, per Fe or Ni atom, are from rougher runs with fewer k-points, on the structure relaxed from parallel spins. With the two compared states relaxed and with the full k-points, the best other state lies 23 meV per Fe or Ni atom higher. The list leaves out further states, from +92 up."]}}